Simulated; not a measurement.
{"formula": "RhAgSn4", "space_group": "I4/mcm", "property": "plasma frequency and Fermi velocity", "method": {"name": "r²SCAN", "program": "The DFT code and BoltzTraP2 26.3.1", "known_error": "In our tests on 28 metals, its plasma frequencies missed the measured ones by 13% in the median and were mostly too high, most of all in the magnets Fe and FeSn, at 1.7 and 2.6 times the measured."}, "notes": ["BoltzTraP2 interpolated the bands from 1352 irreducible k-points. The sums over the Fermi surface are at 300 K, without spin–orbit coupling. The plasma frequency is Drude's, unscreened. All electrons are taken to have one mean free path λ, which isn't calculated. Correlations that make electrons heavier are left out.", "The remaining notes are on the crystal's structure and ground state.", "r²SCAN puts grey tin, the reference for Sn, about 0.1 eV per atom too far below white tin, the metal (against the real difference in Mehl et al., arXiv:2010.07168). So a metal's formation energy can be about 0.1 eV too high for each Sn atom, as our fit to measured intermetallics also finds, with a wide scatter. That changes its energy above the hull only where elemental Sn is a competing phase."], "values": {"plasma_frequency_eV": 3.29, "rms_fermi_velocity_1e5_m_per_s": 5.38, "resistivity_times_mean_free_path_1e-16_ohm_m2": 26.4, "lowest_plasma_frequency_eV": 2.75, "highest_plasma_frequency_eV": 4.18, "resistivity_times_mean_free_path_along_best_axis_1e-16_ohm_m2": 17.9, "resistivity_times_mean_free_path_along_worst_axis_1e-16_ohm_m2": 34.5}, "structure": {"cell": {"a": 6.712, "c": 11.57}, "sites": [["Rh", "4a", 0, 0, 0.25], ["Ag", "4c", 0, 0, 0], ["Sn", "16l", 0.1575, 0.6575, 0.1384]], "relaxed_in": "r²SCAN", "starting_structure": "a calculated one, made by putting other elements into a structure from the Materials Project or the Crystallography Open Database and relaxing it with the learned potential PET-OMat"}, "ground_state": {"method": "r²SCAN", "program": "dft", "energy_above_hull_meV_per_atom": 75, "magnetic_order": "none"}, "notes_on_the_results": {"notes": ["The plasma frequency is 2.75 eV in the ab plane and 4.18 along c, with a root mean square of 3.29. On their own k-mesh, these sums have 0.31 states per eV and atom at the Fermi level.", "The resistivity times λ is 34.5 × 10⁻¹⁶ Ω m² in the ab plane and 17.9 along c, with a harmonic mean of 26.4."]}, "run_times": {"this_property": ["r²SCAN single point with band energies (12 atoms, 200 k-points, bands at 38 k-points): 21 s on 4 vCPUs (AMD EPYC).", "r²SCAN single point with band energies, 9 runs (12 atoms, 200 k-points): from 11 s (bands at 84 k-points) to 43 s (bands at 676 k-points) on 16 vCPUs, summing to 4.3 min.", "BoltzTraP2, band interpolation and Boltzmann transport, 5 runs (12 atoms): from 9 s (8 bands, 38 irreducible k-points) to 19 s (9 bands, 1,352 irreducible k-points) on 4 vCPUs (AMD EPYC), summing to 58 s.", "Together these used 74 vCPU-minutes."]}}